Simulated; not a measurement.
{"formula": "Ba2NdRuO6", "space_group": "Fm-3m", "property": "refractive index and optical absorption", "method": {"name": "r²SCAN by independent particles, moved to HSE06's gap, without excitons, local fields, phonons or spin–orbit coupling", "program": "our DFT code", "known_error": "We have no test on magnets or with 4f electrons held in the core, and in our tests on 54 other crystals with direct gaps over 1.2 eV, it missed the refractive index measured below the gap by 3% on average."}, "notes": ["The onsets share the error of HSE06's gap. In our one test on a magnet of a 4d or 5d metal HSE06's gap was about 2 eV wider than the measured one, and in 44 magnetic insulators of 3d metals it missed by 0.7 eV on average.", "The remaining notes are on the crystal's structure and ground state.", "Nd is calculated as trivalent, with its 4f electrons held in the core, so their moment and levels are left out. Its PAW file is pslibrary's, regenerated with an added f projector that was set by agreement with VASP.", "r²SCAN can choose the wrong magnetic order, or give one to a crystal that really has none."], "caution": "Some of these results are doubtful; see the notes after them.", "structure": {"cell": {"a": 8.516}, "sites": [["Ba", "8c", 0.25, 0.25, 0.25], ["Nd", "4a", 0, 0, 0], ["Ru", "4b", 0.5, 0.5, 0.5], ["O", "24e", 0.2708, 0, 0]], "relaxed_in": "r²SCAN", "starting_structure": "a calculated one from the Materials Project"}, "values": {"refractive_index_at_long_wavelengths": 2.24, "electronic_permittivity": 5.03, "refractive_index_at_589_nm": 2.38, "abbe_number": null, "onset_of_direct_absorption_at_1_per_μm_eV": 2.98, "onset_above_band_gap_eV": 0.73, "onset_of_direct_absorption_at_10_per_μm_eV": 3.07, "direct_absorption_at_589_nm_per_μm": 0, "efficiency_of_an_ideal_solar_cell_0.5_μm_thick_by_direct_absorption_percent": 5.1}, "ground_state": {"method": "r²SCAN", "program": "our DFT code", "energy_above_hull_meV_per_atom": 0, "magnetic_order_without_4f_moments": "antiferromagnetic"}, "notes_on_the_results": {"notes": ["Every transition is moved up by 1.25 eV, which makes the least direct gap 2.42 eV, as in HSE06. The band gap in HSE06 is 2.25 eV, and without phonons nothing is absorbed between the two.", "The transition across r²SCAN's least direct gap is weak: its Kane energy 2|p|²/m is 0.03 eV, as a mean over polarisations. That is summed over the 2 transitions within about 0.03 eV of the lowest. The first transition at that point whose mean Kane energy is 1 eV or more lies 1.86 eV higher.", "Direct absorption that is under 1 per μm, but can still matter in a thick piece, begins at the least direct gap of 2.42 eV.", "The polarisations' onsets lie close together: their spread, from where one reaches 1 per μm to where all do, is 0.06 eV.", "Up to 9 eV, the mean ε₂, smoothed, has peaks of 4.9 at 3.2 eV, 6.8 at 4.6 eV, 5.6 at 7.0 eV and 7.0 at 8.0 eV.", "The mean index rises by 0.1500 from 656 to 486 nm, for an Abbe number of 9.2, which doesn't count, since the crystal absorbs at or near those wavelengths.", "Sunlight (AM1.5G) offers 9.7 mA/cm² above the band gap of 2.25 eV, of which a film 500 nm thick on a mirror, with no reflection at its front, absorbs 2.9 by direct transitions. With only the radiative loss of a perfect absorber with that gap, a film's efficiency would be 5.1%. That is as uncertain as the absorption near the edge.", "The shift exceeds the gap that it corrects, so the strength of the absorption near the edge is uncertain. Where that absorption is strong, the index is uncertain too, even at long wavelengths. In a magnet one shift for all transitions is crude, and those within an ion's own shell, which colour many such crystals, are missing. Its magnetic order, with its orbitals, has less symmetry than the given structure, and so adds to any difference between polarisations. Domains, or warmth, would average that part out. The 4f electrons of Nd are held in the core, so every transition from or to them is missing, and the real crystal can absorb light below these onsets.", "The order of its spins splits polarisations that the given structure makes alike, so the spread of the onsets is unsure, and the birefringence may owe something to that order.", "The remaining notes are on the crystal's structure and ground state.", "Without a U, the gap in r²SCAN of a compound with moments on an open d shell can be several times too narrow.", "The ground state leaves out spin–orbit coupling, which is strong on Ru, and can change or remove the moments, and with them the order and any gap."]}, "run_times": {"this_property": ["Our DFT code, HSE06 single point with band energies (20 atoms, 32 k-points, bands at 1 k-point, spin-polarised): 2.8 min on 16 vCPUs (AMD EPYC).", "Our DFT code, r²SCAN single point with independent-particle optics (20 atoms, 108 k-points, 105 empty bands, spin-polarised): 16 min on 4 vCPUs (AMD EPYC).", "Our DFT code, r²SCAN single point with independent-particle optics (20 atoms, 108 k-points, 1 k-point for the optics, 67 empty bands, spin-polarised): 23 s on 16 vCPUs (AMD EPYC).", "Together these used 1.9 vCPU-hours."]}}